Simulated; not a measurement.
{"formula": "KSmSe2", "space_group": "R-3m", "property": "orbital make-up of the electronic states", "method": {"name": "r²SCAN+rVV10, with Löwdin's projections of the states", "program": "our DFT code", "known_error": "In our tests on 61 crystals, our DFT code and VASP agreed within 0.05 eV on a centre and 1 point on a share nine times in ten, but another choice of orbitals often changes a share by 10 to 60% of itself, and typically moves a centre by 0.1 eV, or by 0.3 for an early metal's d and 0.7 for a metal's p."}, "notes": ["Our DFT code projects the states on free atoms' orbitals, made orthogonal by Löwdin's method, and our own script averages over energy, so counts and shares are approximate.", "A shell's centre is the mean energy of the middle 80% of its filled states, over all its element's atoms, and its marks are the means around their 10% and 90% points. Its count includes its share of the bonds, so a formally empty shell has one too.", "Energies are from the valence-band top, and states are counted down to −17 eV. A shell may have gaps between its marks, so its centre is a mean and needn't be a level. Weight in a distant band can pull a mark far out, and the centre too.", "The shares of the highest filled and the lowest empty state are means over any states that are degenerate with them. Those within 0.3 eV can differ, since a flatter band nearby can outweigh that state.", "The rest of the states lies in shells that aren't named, such as most elements' outer s, or in no orbital, as between the atoms. Most metals' empty p shells aren't projected on, so their neighbours' counts and shares take in part of that weight.", "The d shell of Sm is wide enough to take in part of the neighbours' states, so its weight in the filled states can be too high.", "These states are calculated without spin–orbit coupling, which would split Se 4p.", "The remaining notes are on the crystal's structure and ground state.", "Sm is calculated as trivalent, with its 4f electrons held in the core, so their moment and levels are left out. Its PAW file is pslibrary's, regenerated with an added f projector that was set by agreement with VASP.", "Sm's empty 4f level may really lie below the conduction band, and narrow the gap.", "The gap in r²SCAN+rVV10 is usually too narrow, unless a real 4f level lies inside it."], "values": {"filled_shells": {"K 3p": {"electrons_per_atom": 6.0, "centre_eV": -13.05, "lower_mark_eV": -13.2, "upper_mark_eV": -12.8}, "Sm 5d": {"electrons_per_atom": 1.8, "centre_eV": null, "lower_mark_eV": null, "upper_mark_eV": -1.1}, "Se 4p": {"electrons_per_atom": 4.9, "centre_eV": -1.45, "lower_mark_eV": -2.5, "upper_mark_eV": -0.5}}, "shares_within_0.3_eV_of_the_valence_band_top_percent": {"Se 4p": 95, "Sm 5d": 3, "the rest": 2}, "shares_within_0.3_eV_of_the_conduction_band_bottom_percent": {"Sm 5d": 77, "Se 4p": 9, "the rest": 14}, "shares_of_the_highest_filled_state_percent": {"Se 4p": 99, "the rest": 1}, "shares_of_the_lowest_empty_state_percent": {"Sm 5d": 78, "Se 4p": 7, "the rest": 15}}, "structure": {"cell": {"a": 4.254, "c": 22.691}, "sites": [["K", "3a", 0, 0, 0], ["Sm", "3b", 0, 0, 0.5], ["Se", "6c", 0, 0, 0.2373]], "relaxed_in": "r²SCAN+rVV10", "starting_structure": "a calculated one from the Materials Project"}, "ground_state": {"method": "r²SCAN+rVV10", "program": "our DFT code", "energy_above_hull_meV_per_atom": 0, "magnetic_order_without_4f_moments": "none"}, "notes_on_the_results": {"notes": ["Part of Sm 5d lies far down, among the s bands, which pull its lower mark down to −9.9 eV, and can pull its centre too, which comes out at −2.45 eV, so neither is given as a value.", "The highest energy at which K 3p holds most of the states is −12.94 eV, and the next band begins 0.85 eV above that."]}, "run_times": {"this_property": ["Our DFT code, r²SCAN+rVV10 single point with density of states (4 atoms, 7×7×7 k-mesh, 15×15×15 k-mesh for the density of states): 12 s on 16 vCPUs (AMD EPYC)."]}}